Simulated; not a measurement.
{"formula": "GaAsO3", "space_group": "R3m", "property": "elastic stiffness", "method": {"name": "r²SCAN, from the stresses under strains of about 1% with the atoms relaxed, at 0 K", "program": "dft", "known_error": "In our tests of r²SCAN on semiconductors and insulators without moments, the bulk modulus was typically 6% from the measured one (167 crystals), and the shear modulus 4%, mostly too high (57)."}, "notes": ["The constants are the independent ones, in Voigt's notation, with x along a and y in the plane of a and b.", "The remaining notes are on the crystal's structure and ground state.", "The gap in r²SCAN is typically 20 to 30% too narrow, by our tests."], "structure": {"cell": {"a": 5.452, "c": 7.257}, "sites": [["Ga", "3a", 0, 0, 0], ["As", "3a", 0, 0, 0.3761], ["O", "9b", 0.1811, 0.8189, 0.8904]], "relaxed_in": "r²SCAN", "starting_structure": "a calculated one from the Open Quantum Materials Database"}, "values": {"bulk_modulus_GPa": null, "shear_modulus_GPa": null, "young_modulus_GPa": null, "poisson_ratio": null, "elastically_stable": false, "elastic_constants_GPa": {"C11": 236, "C12": 134, "C13": 35.7, "C33": 135, "C44": 8.8, "C14": -24.3}, "density_g_per_cm3": 5.14}, "ground_state": {"method": "r²SCAN", "program": "dft", "energy_above_hull_meV_per_atom": 86, "magnetic_order": "none"}, "notes_on_the_results": {"notes": ["The crystal is mechanically unstable, and has no moduli: a strain in the proportions ε₁ = 0.2, ε₂ = −0.2, ε₄ = 1 lowers its energy."]}, "run_times": {"this_property": ["r²SCAN relaxation in a fixed cell for the elastic constants, 4 runs (5 atoms, 324 k-points, 4 steps): 27 to 30 s each on 4 vCPUs (Intel Xeon), summing to 1.9 min."]}}